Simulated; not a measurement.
{"formula": "Au8Sn3Bi3", "space_group": "C2/m", "property": "Bader charges", "method": {"name": "r²SCAN, with Bader's analysis of the density", "program": "our DFT code", "known_error": "In our tests on over 100 crystals, our DFT code's and VASP's mean charges of an element differed by 0.01 e in the median, and by about 0.3 e at most, in perchlorates, where our DFT code's match a calculation with all the electrons."}, "notes": ["Sites are numbered by element in the order of the structure's list, and are given only where an element's atoms differ by 0.05 e or more.", "A Bader charge is not an oxidation state: in a salt it's usually smaller, and in an alloy it also counts how the atoms share the space.", "Our own script averages the atoms' charges, and gives any maximum of the density on a bond between two like atoms of a non-metal or metalloid to those atoms.", "Electrons between the atoms, as in an electride, count as an atom's unless the density has a maximum there.", "The values leave out spin–orbit coupling."], "structure": {"cell": {"a": 16.588, "b": 4.853, "c": 9.471, "beta": 118.89}, "sites": [["Au", "4i", 0.1261, 0, 0.8805], ["Au", "4i", 0.1313, 0, 0.3621], ["Au", "4i", 0.4138, 0, 0.2937], ["Au", "4i", 0.4462, 0, 0.8108], ["Sn", "2a", 0, 0, 0], ["Sn", "4i", 0.3214, 0, 0.4697], ["Bi", "2c", 0, 0, 0.5], ["Bi", "4i", 0.3145, 0, 0.9334]], "relaxed_in": "r²SCAN", "starting_structure": "a calculated one from the Alexandria database"}, "values": {"mean_charges_e": {"Au": -0.52, "Sn": 0.74, "Bi": 0.65}, "charges_of_unlike_sites_e": {"Au1": -0.52, "Au2": -0.62, "Au3": -0.48, "Au4": -0.47}, "mean_basin_volumes_Å3": {"Au": 23.7, "Sn": 21.9, "Bi": 26.0}}, "ground_state": {"method": "r²SCAN", "program": "our DFT code", "energy_above_hull_meV_per_atom": 54, "magnetic_order": "none"}, "run_times": {"this_property": ["Our DFT code, r²SCAN single point with Bader charges (14 atoms, 288 k-points): 49 s on 16 vCPUs (Intel Xeon)."]}}